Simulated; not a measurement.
{"formula": "MgTi2W", "space_group": "P4/mmm", "property": "optical response and colour of a metal", "method": {"name": "r²SCAN", "program": "dft", "known_error": "In our tests on 21 metals, its reflectance near 633 nm missed the measured one by 4 percentage points in the median, but by 19 to 28 in copper, TiN and AuAl₂, and in an earlier test by 38 in VN."}, "notes": ["The spectrum is that of independent particles, without local fields or spin–orbit coupling. The free electrons' damping isn't calculated, but taken as 0.1 eV. The transitions between bands are smeared by 0.1 eV, and their lifetimes, which would smooth peaks and dips, are left out.", "A reflectance is a flat surface's at normal incidence, and the colour is that of its mirror reflection in daylight. They and ε are means over polarisations. The film is free-standing and has that mean ε, and the sunlight is AM1.5G. The sphere is far smaller than the wavelength, and a value for a range is a mean over photon energy. The dip is the lowest clear local minimum from 390 to 750 nm, and its place is only rough.", "The lowest plasmon is taken as the first energy at which ε₁ rises through zero with an ε₂ under 2, or under 5 if that zero is sharp. The strongest peak of energy loss can lie far higher. Over 8 eV ε₁ often grazes zero, so the plasmon can be many eV wide, and another zero could have counted. Its energy hasn't been tested against measurement."], "structure": {"cell": {"a": 3.245, "c": 6.746}, "sites": [["Mg", "1a", 0, 0, 0], ["Ti", "2h", 0.5, 0.5, 0.2881], ["W", "1b", 0, 0, 0.5]], "relaxed_in": "r²SCAN", "starting_structure": "a calculated one from the Alexandria database"}, "values": {"unscreened_plasma_energy_of_free_electrons_eV": 3.48, "least_unscreened_plasma_energy_over_polarisations_eV": 2.87, "polarisation_of_plasmon_and_onset": "across c", "lowest_plasmon_eV": 15.09, "interband_onset_eV": null, "reflectance_percent": {"450 nm": 48, "550 nm": 54, "633 nm": 56, "650 nm": 56}, "permittivity_at_633_nm": {"ε1": 1.9, "ε2": 23}, "dip_in_reflectance": {"wavelength_nm": 440, "reflectance_percent": 48}, "interband_ε2": {"0.5 eV": 55, "0.75 eV": 27, "1 eV": 31, "1.25 eV": 33, "1.5 eV": 32, "2 eV": 22, "3 eV": 18, "5 eV": 11}, "colour_CIELAB": {"L*": 78, "a*": 0, "b*": 4, "C*": 4}, "sunlight_absorbed_by_an_opaque_piece_percent": 44, "daylight_through_a_10_nm_film_percent": 21, "width_of_hyperbolic_range_eV": 0.0, "absorption_of_a_small_sphere_in_water_um2_per_um3": {"400 to 700 nm": 13, "700 to 1350 nm": 4.2}, "mean_interband_ε2_from_800_to_2500_nm": 33}, "ground_state": {"method": "r²SCAN", "program": "dft", "energy_above_hull_meV_per_atom": 84, "magnetic_order": "none"}, "notes_on_the_results": {"notes": ["The free electrons' plasma energy is 3.48 eV (3.7 across c and 2.9 along c). The plasmon is given for light polarised across c, where the crystal conducts best. That polarisation's ε₁ first rises through zero at 0.81 eV, but with an ε₂ of 26 that is too damped to count as a plasmon. The lowest zero that is sharp, or has little loss, is the plasmon at 15.09 eV.", "Up to 8 eV, the mean ε₂ of the transitions between bands has a local peak of 34 at 1.2 eV. For light polarised across c, the ε₂ of the transitions between bands is already over 1 at 0.3 eV, the lowest energy that is looked at, so no onset is given. A clear window, in which it stays under 1 just above the plasmon, is looked for only where the plasmon lies under 5 eV.", "At 633 nm, by axis, ε is −3.1 + 23i across c and 12 + 23i along c. Depending on the polarisation, it reflects 58% across c and 51% along c, a contrast of 7 points.", "The absorption of a small sphere of it in water has no strong, clear peak between 0.5 and 5 eV, but rises to 51 μm² per μm³ by 5 eV. The sphere's plasmon needs ε₁ near −3.5 and a small ε₂.", "From 1.53 eV to 2.13 eV, ε₁ is negative for one polarisation and positive for another, and that is the widest of several such stretches. But to count as hyperbolic it has to be larger in size than ε₂ in both, and no such range is 0.05 eV wide. Within that stretch it comes nearest at 1.96 eV, where ε is −3.1 + 23i across c and 12 + 23i along c."]}, "run_times": {"this_property": ["r²SCAN single point with independent-particle optics (4 atoms, 800 k-points, 400-point k-mesh for the optics, 62 bands, k·p interpolation between the k-points): 31 s on 4 vCPUs (AMD EPYC)."]}}